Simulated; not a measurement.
{"formula": "Al(NO3)(SeO4)·7H2O", "space_group": "P-1", "property": "relaxed structure and formation energy", "method": {"name": "r²SCAN+rVV10", "program": "dft", "known_error": "On molecular and organic crystals with hydrogen in our tests, none with a Hubbard U, it put 14 formation energies 0.1 eV per atom below their measured enthalpies, and made volumes 5% too small, on average. Its competing phases and elements may have used any of our builds. Put on one zero, their energies agreed within 0.13 meV per atom in nine of ten, but about one magnetic run in fifty ended in another state."}, "notes": ["A learned potential took the relaxation's first steps, and DFT finished it. No distortion of lower symmetry was looked for, except any that an order of spins or orbitals brings, so the crystal may be unstable against one.", "The hull is built from a list of measured and predicted phases of these elements, in the same method. Most of those were relaxed by a learned potential and then loosely by DFT, which in a few left the potential's cell as it was.", "The formation energy leaves out zero-point energy, which matters with so much hydrogen.", "The cohesive energy is relative to free atoms, and not to free molecules.", "A label such as H1 counts that element's sites, in the structure's order.", "Our list of phases has no other structure of this formula, so none was compared.", "In a crystal of molecules, the gap in r²SCAN+rVV10 was typically 35 to 45% narrower than by G₀W₀ in our tests."], "structure": {"cell": {"a": 5.978, "b": 7.777, "c": 12.106, "alpha": 91.19, "beta": 101.79, "gamma": 96.27}, "sites": [["N", "2i", 0.2009, 0.2538, 0.4568], ["H", "2i", 0.0966, 0.053, 0.1302], ["H", "2i", 0.1331, 0.9838, 0.8196], ["H", "2i", 0.1374, 0.4925, 0.9191], ["H", "2i", 0.1523, 0.3099, 0.9793], ["H", "2i", 0.1705, 0.5029, 0.3515], ["H", "2i", 0.1957, 0.2338, 0.6484], ["H", "2i", 0.2223, 0.0034, 0.356], ["H", "2i", 0.2785, 0.8327, 0.4247], ["H", "2i", 0.2779, 0.3911, 0.7422], ["H", "2i", 0.3094, 0.6519, 0.576], ["H", "2i", 0.3136, 0.4941, 0.2556], ["H", "2i", 0.3207, 0.8441, 0.6147], ["H", "2i", 0.3381, 0.7637, 0.0703], ["H", "2i", 0.464, 0.8929, 0.1779], ["Al", "2i", 0.0895, 0.7549, 0.2181], ["Se", "2i", 0.4547, 0.7457, 0.848], ["O", "2i", 0.01, 0.0382, 0.8457], ["O", "2i", 0.0662, 0.371, 0.9159], ["O", "2i", 0.1709, 0.2001, 0.3561], ["O", "2i", 0.1785, 0.2802, 0.7239], ["O", "2i", 0.1836, 0.5468, 0.2764], ["O", "2i", 0.2068, 0.4125, 0.4789], ["O", "2i", 0.2248, 0.1491, 0.534], ["O", "2i", 0.2528, 0.8805, 0.3476], ["O", "2i", 0.279, 0.1994, 0.0829], ["O", "2i", 0.287, 0.691, 0.9371], ["O", "2i", 0.2958, 0.7667, 0.5484], ["O", "2i", 0.3498, 0.7913, 0.1518], ["O", "2i", 0.365, 0.9146, 0.7784], ["O", "2i", 0.4429, 0.5808, 0.7586]], "relaxed_in": "r²SCAN+rVV10", "before_relaxation": {"source": "a calculated one from the Materials Project", "space_group": "P-1", "cell": {"a": 6.047, "b": 7.779, "c": 12.169, "alpha": 91, "beta": 101.85, "gamma": 96.68}, "sites": [["N", "2i", 0.1918, 0.254, 0.4568], ["H", "2i", 0.094, 0.0517, 0.1307], ["H", "2i", 0.1345, 0.9847, 0.819], ["H", "2i", 0.1382, 0.4911, 0.9211], ["H", "2i", 0.1494, 0.306, 0.9787], ["H", "2i", 0.1686, 0.4997, 0.3486], ["H", "2i", 0.1954, 0.24, 0.6501], ["H", "2i", 0.2129, 0.0001, 0.3575], ["H", "2i", 0.2769, 0.8304, 0.4258], ["H", "2i", 0.281, 0.3956, 0.7455], ["H", "2i", 0.3042, 0.6464, 0.5711], ["H", "2i", 0.3116, 0.4943, 0.2527], ["H", "2i", 0.3271, 0.8376, 0.617], ["H", "2i", 0.3385, 0.7648, 0.0732], ["H", "2i", 0.4602, 0.8973, 0.1798], ["Al", "2i", 0.0876, 0.7537, 0.2184], ["Se", "2i", 0.4599, 0.7458, 0.852], ["O", "2i", 0.0108, 0.0383, 0.8431], ["O", "2i", 0.0656, 0.3696, 0.9164], ["O", "2i", 0.1571, 0.1956, 0.357], ["O", "2i", 0.1779, 0.2864, 0.7249], ["O", "2i", 0.1836, 0.5459, 0.2745], ["O", "2i", 0.1968, 0.4147, 0.4757], ["O", "2i", 0.2205, 0.153, 0.5365], ["O", "2i", 0.2446, 0.878, 0.3489], ["O", "2i", 0.2754, 0.194, 0.0801], ["O", "2i", 0.2955, 0.6886, 0.9416], ["O", "2i", 0.316, 0.7656, 0.5496], ["O", "2i", 0.3456, 0.7959, 0.1534], ["O", "2i", 0.366, 0.9125, 0.7807], ["O", "2i", 0.4511, 0.5795, 0.764]]}}, "values": {"formation_energy_eV_per_atom": -1.148, "energy_above_hull_meV_per_atom": 0, "cohesive_energy_eV_per_atom": 3.85, "band_gap_eV": 4.39, "gap_is_direct": false, "least_direct_gap_eV": 4.41, "density_g_per_cm3": 2.17, "volume_Å3_per_atom": 8.82, "magnetic_order": "none", "dimensions_of_bonding": 0, "is_polar": false, "nearest_neighbours_Å": {"H–O": 0.97, "N–O": 1.25, "Se–O": 1.65, "Al–O": 1.86}, "neighbours": {"N": "3 O at 1.25 Å", "H1, H2, H3, H4, H5, H6, H7, H8, H9, H11, H13 and H14": "1 O at 0.99 to 1.00 Å, facing 1 O at 1.57 to 1.73 Å (O–H···O 167 to 176°)", "H10 and H12": "1 O at 0.97 Å, facing 1 O at 2.00 to 2.14 Å (O–H···O 126 to 158°)", "Al": "6 O at 1.86 to 1.90 Å [AlO₆ octahedron]", "Se": "4 O (3 at 1.65 and 1 at 1.66 Å) [SeO₄ tetrahedron]", "O1, O2, O4, O5, O8 and O12": "2 H at 0.99 to 1.00 Å (106 to 111° apart) and 1 Al at 1.86 to 1.90 Å", "O3, O6 and O7": "1 N at 1.25 Å", "O9": "2 H at 1.64 and 1.68 Å (bonded to other atoms) and 1 Se at 1.65 Å", "O10, O13 and O14": "1 Se at 1.65 to 1.66 Å", "O11": "2 H at 0.97 Å (106° apart)"}, "lowest_mixture_of_other_formulas": [{"formula": "Al(NO3)3·9H2O", "space_group": "P2_1/c", "share_of_atoms": 0.43, "formation_energy_eV_per_atom": -1.042, "structure_is_from": "the Materials Project"}, {"formula": "(H3O)(H5O2)(SeO4)·5H2O", "space_group": "Cc", "share_of_atoms": 0.333, "formation_energy_eV_per_atom": -1.012, "structure_is_by_analogy": true}, {"formula": "Al(SeO4)(OH)", "space_group": "C2/c", "share_of_atoms": 0.172, "formation_energy_eV_per_atom": -1.626, "structure_is_by_analogy": true}, {"formula": "H2O", "space_group": "R-3", "share_of_atoms": 0.065, "formation_energy_eV_per_atom": -1.067, "structure_is_from": "the Materials Project"}], "energy_above_that_mixture_meV_per_atom": -14}, "notes_on_the_results": {"notes": ["The strongest bonds, judged by their lengths, form separate AlO₆H₁₂, SeO₄, NO₃ and H₂O groups, and the shortest contact between those is H–O at 1.57 Å. Between atoms other than H it is O–O at 2.57 Å.", "The formation energy is relative to N₂ molecules, H₂ molecules, fcc Al, trigonal Se and O₂ molecules.", "The relaxed crystal is itself among the listed phases, one from the Materials Project, and the Materials Project or the COD lists a sample in its space group.", "No moments survive from a start with parallel spins.", "The band gap is indirect, from the zone-boundary point k = (0, 0.5, −0.5) to Γ. The least direct gap lies at a point near k = (0.1, −0.07, 0.26). Here k is in the reciprocal axes of the conventional cell."]}, "run_times": {"relaxation_and_ground_state": ["The learned potential PET-MAD, first guess at the structure, which DFT may not use (62 atoms): 34 s on 4 vCPUs (Intel Xeon).", "r²SCAN+rVV10 single point (62 atoms, 18 k-points, spin-polarised): 39 s on 16 vCPUs (Intel Xeon).", "r²SCAN+rVV10 relaxation, 2 runs (62 atoms): 20 s (84 k-points, 2 steps) and 48 s (18 k-points, 11 steps) on 16 vCPUs.", "r²SCAN+rVV10 single point with band energies, 3 runs (62 atoms, 24 k-points): from 10 s (bands at 15 k-points) to 25 s (bands at 104 k-points) on 16 vCPUs, summing to 56 s.", "Together these used 46 vCPU-minutes."]}}